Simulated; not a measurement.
{"formula": "BaSnOTe", "space_group": "Pnma", "property": "relaxed structure and formation energy", "method": {"name": "r²SCAN+rVV10", "program": "dft", "known_error": "On compounds with a large volume per atom in our tests, it missed measured formation enthalpies by 0.06 eV per atom and volumes by 1.7% on average. Its competing phases and elements may have used one too. Put on one zero, their energies agreed within 0.13 meV per atom in nine of ten, but about one magnetic run in fifty ended in another state."}, "notes": ["The values with spin–orbit coupling rest on a further run, with no atom moved. All the others leave it out.", "The hull is built from a list of measured and predicted phases of these elements, in the same method. Most of those were relaxed by a learned potential and then loosely by DFT, which in a few left the potential's cell as it was.", "Our list of phases has no other structure of this formula, so none was compared.", "The gap in r²SCAN+rVV10 is typically 20 to 30% too narrow, by our tests."], "structure": {"cell": {"a": 8.178, "b": 4.512, "c": 12.079}, "sites": [["Ba", "4c", 0.1869, 0.25, 0.0576], ["Sn", "4c", 0.0744, 0.25, 0.7468], ["O", "4c", 0.4713, 0.25, 0.6027], ["Te", "4c", 0.1472, 0.25, 0.3503]], "relaxed_in": "r²SCAN+rVV10", "before_relaxation": {"source": "a calculated one from the Open Quantum Materials Database", "space_group": "Pnma", "cell": {"a": 7.995, "b": 4.567, "c": 12.551}, "sites": [["Ba", "4c", 0.1934, 0.25, 0.0569], ["Sn", "4c", 0.085, 0.25, 0.7586], ["O", "4c", 0.4648, 0.25, 0.5983], ["Te", "4c", 0.1524, 0.25, 0.3469]]}}, "values": {"formation_energy_eV_per_atom": -1.774, "energy_above_hull_meV_per_atom": 44, "cohesive_energy_eV_per_atom": 4.53, "band_gap_eV": 1.33, "gap_is_direct": true, "least_direct_gap_eV": 1.33, "density_g_per_cm3": 5.96, "volume_Å3_per_atom": 27.86, "magnetic_order": "none", "formation_energy_with_spin_orbit_eV_per_atom": -1.767, "band_gap_with_spin_orbit_eV": 1.25, "least_direct_gap_with_spin_orbit_eV": 1.25, "dimensions_of_bonding": 3, "is_polar": false, "nearest_neighbours_Å": {"Sn–O": 2.0, "Ba–O": 2.62, "Sn–Te": 3.12}, "neighbours": {"Ba": "3 O (1 at 2.62 and 2 at 2.66 Å), 4 Te (1 at 3.55, 2 at 3.63 and 1 at 3.93 Å) and 5 Sn (2 at 3.76, 1 at 3.87 and 2 at 3.90 Å) [1 more Te at 4.55 Å]", "Sn": "1 O at 2.00 Å and 4 Te (2 at 3.12 and 2 at 3.44 Å)", "O": "1 Sn at 2.00 Å and 3 Ba (1 at 2.62 and 2 at 2.66 Å)", "Te": "4 Sn (2 at 3.12 and 2 at 3.44 Å) and 4 Ba (1 at 3.55, 2 at 3.63 and 1 at 3.93 Å)"}, "lowest_mixture_of_other_formulas": [{"formula": "BaSnO3", "space_group": "Pm-3m", "share_of_atoms": 0.417, "formation_energy_eV_per_atom": -2.559}, {"formula": "BaTe", "space_group": "Fm-3m", "share_of_atoms": 0.333, "formation_energy_eV_per_atom": -2.114, "structure_is_from": "the Materials Project"}, {"formula": "SnTe", "space_group": "Fm-3m", "share_of_atoms": 0.167, "formation_energy_eV_per_atom": -0.283, "structure_is_from": "the Materials Project"}, {"formula": "Sn", "share_of_atoms": 0.083}], "energy_above_that_mixture_meV_per_atom": 44}, "notes_on_the_results": {"notes": ["DFT reaches this structure both by itself and after a learned potential has taken the relaxation's first steps. No distortion of lower symmetry was looked for, except any that an order of spins or orbitals brings, so the crystal may be unstable against one.", "Through its 3 O and 4 Te, Ba shares a face with 1 Sn, edges with 6 Ba and 5 Sn, and corners with 6 Ba and 6 Sn. Through its 1 O and 4 Te, Sn shares a face with 1 Ba, edges with 5 Ba and 4 Sn, and corners with 6 Ba and 4 Sn (Sn–Te–Sn 136°).", "The formation energy is relative to bcc Ba, grey Sn, O₂ molecules and trigonal Te.", "No moments survive from a start with parallel spins.", "The band gap is direct, at Γ."]}, "run_times": {"relaxation_and_ground_state": ["The learned potential PET-MAD, first guess at the structure, which DFT may not use (16 atoms): 17 s on 4 vCPUs (AMD EPYC).", "r²SCAN+rVV10 single point, 3 runs (16 atoms): from 14 s (16 k-points) to 42 s (30 k-points, spin-polarised) on 4 vCPUs (AMD EPYC), summing to 94 s.", "r²SCAN+rVV10 single point (16 atoms, 96 k-points): 9 s on 16 vCPUs (AMD EPYC).", "r²SCAN+rVV10 relaxation, 2 runs (16 atoms, 30 k-points, 8 steps): 17 to 19 s each on 16 vCPUs (AMD EPYC).", "r²SCAN+rVV10 relaxation (16 atoms, 16 k-points, 7 steps): 38 s on 4 vCPUs (AMD EPYC).", "r²SCAN+rVV10 single point with band energies, 2 runs (16 atoms, 30 k-points): 10 s (bands at 20 k-points) and 17 s (bands at 52 k-points) on 16 vCPUs (AMD EPYC).", "r²SCAN+rVV10 single point with band energies (16 atoms, 30 k-points, bands at 7 k-points): 16 s on 4 vCPUs (AMD EPYC).", "r²SCAN+rVV10+SOC single point with band energies (16 atoms, 16 k-points, bands at 12 k-points): 23 s on 16 vCPUs (AMD EPYC).", "Together these used 36 vCPU-minutes."]}}